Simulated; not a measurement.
{"formula": "C16H14N2O10", "space_group": "P-1", "property": "spin–orbit splittings at the band edges", "method": {"name": "r²SCAN with spin–orbit coupling", "program": "dft", "known_error": "In our tests on 11 semiconductors with no atom heavier than tellurium, r²SCAN's split-off energies were typically 5% under the measured ones (in Carrier and Wei, arXiv:cond-mat/0403409), while its gaps are usually too narrow, and its spin splittings have had only one test against measurement (Sakano et al., arXiv:1205.3005)."}, "notes": ["The bands, and so the gap, were made self-consistent with spin–orbit coupling, with no atom moved.", "The crystal has an inversion, which with time reversal keeps every level twofold, so no band's spins are split.", "Coordinates of k are in the reciprocal axes of the conventional cell.", "The remaining notes are on the crystal's structure and ground state.", "In a crystal of molecules, the gap in r²SCAN+rVV10 was typically 35 to 45% narrower than by G₀W₀ in our tests."], "structure": {"cell": {"a": 6.423, "b": 7.865, "c": 8.392, "alpha": 91.57, "beta": 104.65, "gamma": 105.62}, "sites": [["C", "2i", 0.0296, 0.2143, 0.3523], ["C", "2i", 0.072, 0.7434, 0.3483], ["C", "2i", 0.1295, 0.362, 0.629], ["C", "2i", 0.1403, 0.7312, 0.1913], ["C", "2i", 0.1789, 0.34, 0.4787], ["C", "2i", 0.1722, 0.888, 0.6272], ["C", "2i", 0.224, 0.8653, 0.4772], ["C", "2i", 0.279, 0.498, 0.765], ["H", "2i", 0.0703, 0.1983, 0.2361], ["H", "2i", 0.1959, 0.1735, -0.0242], ["H", "2i", 0.2905, 0.9855, 0.725], ["H", "2i", 0.3333, 0.4216, 0.4592], ["H", "2i", 0.2846, 0.6049, 0.0794], ["H", "2i", 0.2988, 0.0327, 0.0557], ["H", "2i", 0.5298, 0.7071, 0.829], ["O", "2i", 0.0938, 0.8224, 0.0787], ["O", "2i", 0.2628, 0.6229, 0.192], ["O", "2i", 0.2425, 0.4968, 0.9021], ["O", "2i", 0.3415, 0.1528, 0.0241], ["O", "2i", 0.4426, 0.6148, 0.7284], ["N", "2i", 0.4228, 0.9571, 0.4393]], "relaxed_in": "r²SCAN+rVV10", "starting_structure": "a measured one from the Crystallography Open Database"}, "values": {"r²SCAN_gap_without_the_coupling_eV": 2.22, "r²SCAN_gap_with_the_coupling_eV": 2.22, "valence_top_at": "near k = (−0.5, 0.04, 0.5)", "conduction_bottom_at": "zone-boundary point k = (0, 0.5, −0.5)", "valence_spin_splitting_meV": 0, "valence_spin_splitting_coefficient_α_eV_Å": 0, "conduction_spin_splitting_meV": 0, "conduction_spin_splitting_coefficient_α_eV_Å": 0}, "ground_state": {"method": "r²SCAN+rVV10", "program": "dft", "energy_above_hull_meV_per_atom": 209, "magnetic_order": "none"}, "notes_on_the_results": {"notes": ["Without the coupling, neither edge is a threefold level that lies clear of the other bands, so no split-off energy is given.", "The remaining notes are on the crystal's structure and ground state.", "Its volume ends 9% smaller than in the measured structure from which it began. The calculation leaves out thermal and zero-point expansion."]}, "run_times": {"this_property": ["r²SCAN single point, 2 runs (42 atoms): 8 s (24 k-points) and 21 s (112 k-points) on 16 vCPUs (Intel Xeon).", "r²SCAN single point with band energies, 3 runs (42 atoms, 24 k-points): from 12 s (bands at 45 k-points) to 27 s (bands at 77 k-points) on 16 vCPUs (Intel Xeon), summing to 51 s.", "r²SCAN+SOC single point with band energies (42 atoms, 24 k-points, with a search for the band edges over many further k-points): 44 s on 16 vCPUs (Intel Xeon).", "Together these used 33 vCPU-minutes."]}}